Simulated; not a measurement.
{"formula": "GdAlH6", "space_group": "R-3m", "property": "relaxed structure and formation energy", "method": {"name": "r²SCAN", "program": "dft", "known_error": "On compounds other than oxides and halides in our tests, it missed measured formation enthalpies by 0.06 eV per atom and volumes by 1.6% on average. Its competing phases and elements may have used any of our builds. Put on one zero, their energies agreed within 0.13 meV per atom in nine of ten, but about one magnetic run in fifty ended in another state."}, "notes": ["A learned potential took the relaxation's first steps, and DFT finished it. No distortion of lower symmetry was looked for, except any that an order of spins or orbitals brings, so the crystal may be unstable against one.", "The hull is built from a list of measured and predicted phases of these elements, in the same method. Most of those were relaxed by a learned potential and then loosely by DFT, which in a few left the potential's cell as it was.", "The formation energy leaves out zero-point energy, which matters with so much hydrogen.", "The formation energy is relative to ferromagnetic hcp Gd, fcc Al and H₂ molecules.", "Our list of phases has no other structure of this formula, so none was compared.", "Its gap is called direct or indirect in the zone of the magnetic cell, which is twice as large as the crystal's primitive cell and folds its bands.", "The gap in r²SCAN is typically 20 to 30% too narrow, by our tests.", "r²SCAN can choose the wrong magnetic order, or give one to a crystal that really has none."], "structure": {"cell": {"a": 6.292, "c": 6.042}, "sites": [["Gd", "3a", 0, 0, 0], ["Al", "3b", 0, 0, 0.5], ["H", "18h", 0.1208, 0.8792, 0.6808]], "relaxed_in": "r²SCAN", "before_relaxation": {"source": "a calculated one, made by putting other elements into a structure from the Materials Project or the Crystallography Open Database and relaxing it with the learned potential PET-OMat", "space_group": "R-3m", "cell": {"a": 6.331, "c": 6.044}, "sites": [["Gd", "3a", 0, 0, 0], ["Al", "3b", 0, 0, 0.5], ["H", "18h", 0.1211, 0.8789, 0.6818]]}}, "values": {"formation_energy_eV_per_atom": -0.357, "energy_above_hull_meV_per_atom": 14, "cohesive_energy_eV_per_atom": 3.06, "band_gap_eV": 2.72, "gap_is_direct": false, "least_direct_gap_eV": 2.9, "density_g_per_cm3": 4.58, "volume_Å3_per_atom": 8.63, "magnetic_order": "antiferromagnetic", "kind_of_order_is_decided_in_this_method": true, "net_moment_μB_per_formula_unit": 0.0, "dimensions_of_bonding": 3, "is_polar": false, "nearest_neighbours_Å": {"Al–H": 1.71, "Gd–H": 2.32}, "neighbours": {"Gd": "12 H (6 at 2.32 and 6 at 2.34 Å) and 2 Al at 3.02 Å (Al–Gd–Al 180°)", "Al": "6 H at 1.71 Å and 2 Gd at 3.02 Å (Gd–Al–Gd 180°) [AlH₆ octahedron, angles 84 to 96°]", "H": "1 Al at 1.71 Å and 2 Gd at 2.32 and 2.34 Å"}, "lowest_mixture_of_other_formulas": [{"formula": "AlH3", "space_group": "R-3c", "share_of_atoms": 0.5, "formation_energy_eV_per_atom": -0.068, "structure_is_from": "the Materials Project"}, {"formula": "GdH3", "space_group": "P-3c1", "share_of_atoms": 0.5, "formation_energy_eV_per_atom": -0.674, "structure_is_from": "the Materials Project"}], "energy_above_that_mixture_meV_per_atom": 14}, "notes_on_the_results": {"notes": ["Through its 12 H, Gd shares faces with 2 Al, edges with 6 Gd, and corners with 6 Al. Through its 6 H, Al shares faces with 2 Gd, and corners with 6 Gd.", "The relaxed crystal is itself among the listed phases, one built by analogy with a form of NdAlH₆."]}, "run_times": {"relaxation_and_ground_state": ["r²SCAN single point, 10 runs (spin-polarised): from 4 s (8 atoms, 128 k-points, light settings) to 12 s (8 atoms, 686 k-points) on 4 vCPUs, summing to 69 s.", "r²SCAN single point (16 atoms, 7×7×7 k-mesh, spin-polarised): 6 s on 16 vCPUs (Intel Xeon).", "r²SCAN relaxation (8 atoms, 160 k-points, spin-polarised, 7 steps): 13 s on 4 vCPUs (Intel Xeon).", "r²SCAN single point with band energies, 3 runs (16 atoms, 7×7×7 k-mesh, spin-polarised): from 4 s (bands at 22 k-points) to 10 s (bands at 70 k-points) on 16 vCPUs (Intel Xeon), summing to 19 s.", "Together these used 12 vCPU-minutes."]}}